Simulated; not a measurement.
{"formula": "Ti3MoAs4", "space_group": "P-3m1", "property": "plasma frequency and Fermi velocity", "method": {"name": "r²SCAN", "program": "The DFT code and BoltzTraP2 26.3.1", "known_error": "In our tests on 28 metals, its plasma frequencies missed the measured ones by 13% in the median and were mostly too high, most of all in the magnets Fe and FeSn, at 1.7 and 2.6 times the measured."}, "notes": ["BoltzTraP2 interpolated the bands from 1482 irreducible k-points. The sums over the Fermi surface are at 300 K, without spin–orbit coupling, averaged over magnetic domains. The plasma frequency is Drude's, unscreened. All electrons are taken to have one mean free path λ, which isn't calculated. Correlations that make electrons heavier are left out.", "These are the figures of the magnetic order that is given, and can change much with that order."], "caution": "The crystal's structure or ground state is in some doubt; see the notes after the results.", "values": {"plasma_frequency_eV": 1.88, "rms_fermi_velocity_1e5_m_per_s": 2.17, "resistivity_times_mean_free_path_1e-16_ohm_m2": 32.7, "lowest_plasma_frequency_eV": 1.33, "highest_plasma_frequency_eV": 2.1, "resistivity_times_mean_free_path_along_best_axis_1e-16_ohm_m2": 27.1, "resistivity_times_mean_free_path_along_worst_axis_1e-16_ohm_m2": 56.5}, "structure": {"cell": {"a": 3.562, "c": 12.57}, "sites": [["Ti", "1a", 0, 0, 0], ["Ti", "2c", 0, 0, 0.2473], ["Mo", "1b", 0, 0, 0.5], ["As", "2d", "1/3", "2/3", 0.1237], ["As", "2d", "1/3", "2/3", 0.6262]], "relaxed_in": "r²SCAN", "starting_structure": "a calculated one from the Materials Project"}, "ground_state": {"method": "r²SCAN", "program": "dft", "energy_above_hull_meV_per_atom": 67, "magnetic_order": "antiferromagnetic"}, "notes_on_the_results": {"notes": ["The plasma frequency is 2.10 eV in the ab plane and 1.33 along c, with a root mean square of 1.88. On their own k-mesh, these sums have 0.50 states per eV and atom at the Fermi level.", "The resistivity times λ is 27.1 × 10⁻¹⁶ Ω m² in the ab plane and 56.5 along c, with a harmonic mean of 32.7.", "The remaining notes are on the crystal's structure and ground state.", "Only some starts reach its moments, and DFT often gives such a metal moments that the real one lacks, so this one's may not be real."]}, "run_times": {"this_property": ["r²SCAN single point with band energies, 9 runs (16 atoms, 392 k-points, spin-polarised): from 64 s (bands at 320 k-points) to 2.1 min (bands at 560 k-points) on 16 vCPUs, summing to 13 min.", "BoltzTraP2, band interpolation and Boltzmann transport, 4 runs (16 atoms, 20 bands): from 5 s (218 irreducible k-points) to 13 s (1,482 irreducible k-points) on 4 vCPUs (AMD EPYC), summing to 31 s.", "Together these used 3.5 vCPU-hours."]}}